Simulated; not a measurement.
{"material": "amorphous GeO₂", "defect": "holes trapped by the film itself, singly and as a closed-shell pair", "method": "These results are calculated by density functional theory, in the hybrid HSE06 unless a key names another functional. The film is modelled by 6 periodic cells, with no surface, which were chosen from 11 for a low energy and a wide gap. First the learned potential PET-MAD-S 1.6 quenched them from the melt at about 60 K/ps, with springs to keep hot anions from pairing. r²SCAN then aged each by keeping whichever of over 100 local disturbances lowered it, and r²SCAN+rVV10 relaxed it to zero stress. Plain r²SCAN then relaxed its atoms once more. Each site is one cell, with the deepest trap that was found in it at each charge. A pair can lie elsewhere than a single carrier, or switch several bonds, so U needn't be one trap's. Our plane-wave PAW DFT code relaxed each charge at fixed volume and spin, first in r²SCAN (500 eV) from distorted starts and from the neighbouring charges' structures, and then in HSE06 (450 eV) from the best of those, at the k-point (¼, ¼, ¼), with Γ too for the band edges. Spin–orbit coupling and zero-point motion are left out. Charged cells have Kumagai and Oba's correction, and vertical levels that of Gake et al., both in our own code, with the film's dielectric constants from perturbation theory in r²SCAN, at Γ in one to three of its cells.", "known_error": "In our tests, mostly on vacancies, H and main-group guests in oxides and nitrides, a site's thermodynamic level in HSE06 moved by 0.05 eV in VASP at the same structures (root mean square), by 0.2 in a cell four times as large, and by 0.2 with 60% more starts, which moved a mean of six sites by 0.1. Most hardly moved, and a few by 1 eV or more. Those starts moved HSE06's vertical levels by 0.4 eV, and formation energies in both HSE06 and r²SCAN by 0.2, apart from two sites in Si₃N₄. Where we compared them, HSE06's gaps of such cells lay from about 1.5 eV under measured ones (SiO₂ and AlN) to about 1 over (Nb₂O₅), so whether a level near an edge is in a real film's gap isn't settled.", "check_against_measurements": "In HSE06, eleven vertical levels in amorphous oxides were 0.9 eV from measured absorption, photoemission and detrapping energies (root mean square), which misses our bar of 0.6, though an absorption also has the attraction that these leave out. The error in a change was 1.2 eV, against 2.1 for predicting none. HSE06's thermodynamic levels in two silicate glasses failed against redox potentials in melts: under 80% of pairs were in order, and changes were worse than predicting none. A melt compensates each charge and these cells don't, and the errors follow the defect's charge, by about 1 eV for each unit.", "definitions": "A level is the Fermi level at which two relaxed charges are equal in energy, whatever barrier lies between them. A vertical level keeps the atoms of its first charge, and has no attraction between electron and hole. Each method's edges are its own highest filled and lowest empty levels of the same cell with nothing added. They can be tail states, and they and the film's own traps can lie on the miscoordinated atoms that a fast quench leaves. U is the level at which a charge gains an electron less that at which it loses one. A carrier counts as spread if under about half of it lies in a sphere of 15 atoms' volume. So small a cell can't hold a shallow, hydrogen-like state. A state with no unpaired electron is spin-restricted. Each method has its own state of each charge, which is the lowest that it found, except that one with a spread carrier has to be 0.7 eV lower to count. Charges that weren't tried can be lower, as the film itself can trap further carriers. A bond is any contact within 0.45 Å of the covalent radii's sum that no third atom bridges at over 80°. An atom's spin or share is that in its Voronoi cell.", "charges_tried": ["+2", "+1", "0"], "site": "3 of 6", "the_host_cells_atoms_by_number_of_bonds_in_r2scan": {"Ge": {"4": 36}, "O": {"2": 72}}, "structure_before_relaxing_made_from_the_r2scan_host": {"lattice_angstrom": [[11.871, 0.337, -0.143], [0.337, 11.503, -0.163], [-0.143, -0.163, 11.832]], "positions_angstrom": {"Ge1": [6.49, 5.72, 2.57], "Ge2": [10.63, 5.95, 10.09], "Ge3": [8.64, 4.11, 6.23], "Ge4": [8.66, 0.97, 2.35], "Ge5": [1.53, 6.76, 9.7], "Ge6": [4.38, 7.47, 6.93], "Ge7": [0.75, 2.35, 8.6], "Ge8": [7.07, 1.89, 9.2], "Ge9": [2.0, 2.02, 1.75], "Ge10": [11.28, 3.76, 1.53], "Ge11": [10.43, 9.79, 6.23], "Ge12": [10.94, 9.11, 3.03], "Ge13": [4.74, 0.14, 9.96], "Ge14": [5.95, 2.52, 6.36], "Ge15": [2.96, 2.74, 10.77], "Ge16": [10.2, 1.43, 7.1], "Ge17": [7.87, 9.61, 2.32], "Ge18": [10.35, 2.69, 4.35], "Ge19": [2.46, -0.08, 8.07], "Ge20": [8.98, 5.79, 0.71], "Ge21": [9.36, 3.16, 10.89], "Ge22": [9.09, 7.11, 7.65], "Ge23": [11.99, 11.28, 1.02], "Ge24": [6.32, 7.17, 9.45], "Ge25": [1.17, 9.81, 10.39], "Ge26": [5.7, 9.36, 11.66], "Ge27": [5.48, 4.32, 10.56], "Ge28": [6.53, 2.87, 1.51], "Ge29": [1.08, 4.96, 7.02], "Ge30": [4.41, 2.28, 3.77], "Ge31": [5.75, 7.99, 4.33], "Ge32": [1.73, 9.08, 6.42], "Ge33": [0.99, 6.77, 4.46], "Ge34": [3.48, 6.62, 2.73], "Ge35": [3.84, 4.47, 5.81], "Ge36": [3.2, 8.12, 0.17], "O37": [11.49, 7.48, 3.33], "O38": [11.06, 1.67, 5.58], "O39": [2.1, 1.61, 7.77], "O40": [6.76, 9.13, 3.55], "O41": [5.52, 8.43, 6.01], "O42": [2.46, 7.19, 1.43], "O43": [9.08, 2.77, 7.31], "O44": [4.82, 8.44, 0.72], "O45": [2.28, 10.72, 6.39], "O46": [10.09, 0.27, 1.73], "O47": [4.38, 3.99, 4.21], "O48": [9.88, 4.24, 5.01], "O49": [7.93, 7.46, 8.9], "O50": [0.08, 3.75, 7.76], "O51": [7.67, 6.58, 1.54], "O52": [3.05, 7.05, 10.5], "O53": [8.33, 4.36, -0.11], "O54": [6.54, 6.42, 4.16], "O55": [0.44, 5.8, 10.69], "O56": [4.79, 3.66, 7.03], "O57": [0.74, 8.33, 9.57], "O58": [7.11, 3.57, 5.57], "O59": [8.68, 1.9, 9.9], "O60": [10.59, 2.71, 0.29], "O61": [4.82, 10.84, 11.33], "O62": [4.43, 10.92, 8.32], "O63": [7.86, 1.84, 1.06], "O64": [2.23, 5.81, 3.68], "O65": [4.19, 7.98, 3.56], "O66": [1.06, 0.57, 1.58], "O67": [0.29, 6.03, 5.89], "O68": [5.19, 6.67, 8.23], "O69": [9.32, 8.48, 6.59], "O70": [6.66, 1.46, 7.54], "O71": [6.44, 0.49, 10.02], "O72": [2.78, 1.84, 3.31], "O73": [0.3, 9.51, 2.17], "O74": [10.33, 5.21, 1.71], "O75": [7.35, 9.62, 0.65], "O76": [1.84, 11.0, 9.33], "O77": [2.95, 8.32, 7.47], "O78": [11.46, 2.91, 3.05], "O79": [10.56, 6.72, 8.52], "O80": [6.13, 5.95, 10.69], "O81": [3.72, 4.3, 10.41], "O82": [9.85, 11.31, 6.92], "O83": [3.98, 1.7, 9.82], "O84": [1.92, 5.91, 8.23], "O85": [11.67, 10.81, 11.13], "O86": [1.7, 8.34, 4.85], "O87": [10.59, 10.02, 4.5], "O88": [3.21, 2.17, 0.51], "O89": [3.9, 6.21, 5.83], "O90": [6.46, 3.53, 9.34], "O91": [1.13, 3.53, 1.41], "O92": [9.57, 6.65, 11.31], "O93": [7.99, 11.25, 2.85], "O94": [11.98, 9.39, 6.93], "O95": [5.69, 3.48, 0.15], "O96": [11.3, 1.53, 8.46], "O97": [8.88, 1.99, 3.73], "O98": [5.07, 1.51, 5.2], "O99": [4.82, 5.72, 2.0], "O100": [5.89, 8.75, 10.04], "O101": [9.41, 8.8, 2.23], "O102": [2.19, 4.01, 6.08], "O103": [1.3, 2.78, 10.2], "O104": [5.44, 1.89, 2.43], "O105": [2.25, 9.48, 11.74], "O106": [10.28, 4.25, 9.87], "O107": [7.13, 4.12, 2.59], "O108": [8.41, 5.7, 6.88]}}, "gap_in_hse06_ev": 5.15, "gap_in_r2scan_ev": 3.84, "levels": [{"charges": "+2/+1", "above_valence_edge_in_hse06_ev": 1.26, "below_conduction_edge_in_hse06_ev": 3.89, "above_valence_edge_in_r2scan_ev": 0.06}, {"charges": "+1/0", "above_valence_edge_in_hse06_ev": 0.43, "below_conduction_edge_in_hse06_ev": 4.72, "above_valence_edge_in_r2scan_ev": -0.26}, {"charges": "+2/0", "above_valence_edge_in_hse06_ev": 0.85, "below_conduction_edge_in_hse06_ev": 4.3, "above_valence_edge_in_r2scan_ev": -0.1}], "vertical_levels": [{"from_charge": "+1", "to_charge": "0", "above_valence_edge_in_hse06_ev": 2.18, "below_conduction_edge_in_hse06_ev": 2.97}], "u_by_charge_in_hse06_ev": {"+1": -0.83}, "states_in_hse06": [{"charge": "+2", "unpaired_electrons": 0, "carriers": "bound", "lowest_of_the_charges_tried_at_fermi_levels": "below 0.85 eV", "correction_included_in_hse06_ev": 1.05, "new_bonds_between_anions": ["O39–O83 at 1.44 Å"], "trapped_pairs": [{"what": "two holes, in a new bond", "mainly_on": [{"atom": "O39", "bonds": "O at 1.44, Ge at 1.82 Å"}, {"atom": "O83", "bonds": "O at 1.44, Ge at 1.88, Ge at 1.94 Å"}]}], "other_minima": [{"uncorrected_energy_over_this_in_hse06_ev": 0.79, "unpaired_electrons": 0}], "unpaired_electrons_tried_in_either_method": [0], "starts": {"HSE06": 2, "r²SCAN": 16}, "largest_force_ev_per_angstrom": 0.011, "relaxed_positions_of_atoms_that_moved_over_0.15_angstrom": {"Ge7": [-0.12, 2.9, 9.08], "Ge13": [4.82, -0.11, 9.98], "Ge15": [2.83, 2.72, 10.69], "Ge17": [7.87, 9.75, 2.49], "Ge19": [2.6, -0.38, 8.16], "Ge21": [9.28, 3.0, 11.06], "Ge26": [5.71, 9.34, 11.83], "O39": [3.02, 1.38, 8.32], "O40": [6.73, 9.3, 3.7], "O46": [9.95, 0.18, 1.46], "O50": [-0.1, 4.0, 7.76], "O52": [3.04, 6.93, 10.65], "O55": [0.44, 5.65, 10.61], "O62": [4.53, 10.51, 8.46], "O68": [5.03, 6.77, 8.36], "O71": [6.35, 0.63, 10.07], "O72": [2.82, 1.71, 3.19], "O75": [7.32, 9.73, 0.84], "O76": [1.81, 10.86, 9.28], "O78": [11.66, 3.11, 3.14], "O81": [3.73, 4.12, 10.21], "O83": [3.64, 1.39, 9.62], "O88": [3.17, 2.0, 0.32], "O91": [1.21, 3.45, 1.28], "O93": [8.06, 11.41, 2.94], "O97": [9.07, 2.19, 3.46], "O100": [5.99, 8.77, 10.21], "O101": [9.34, 8.83, 2.37], "O102": [2.19, 3.91, 6.23], "O106": [10.43, 4.07, 9.96]}}, {"charge": "+1", "unpaired_electrons": 1, "carriers": "bound", "correction_included_in_hse06_ev": 0.3, "atoms_with_most_spin": [{"atom": "O39", "spin": 0.66, "bonds": "Ge at 1.84, Ge at 1.89 Å"}, {"atom": "O83", "spin": 0.31, "bonds": "Ge at 1.79, Ge at 1.79 Å"}], "other_minima": [{"uncorrected_energy_over_this_in_hse06_ev": 0.2, "unpaired_electrons": 1}], "unpaired_electrons_tried_in_either_method": [1], "starts": {"HSE06": 6, "r²SCAN": 7}, "largest_force_ev_per_angstrom": 0.027, "relaxed_positions_of_atoms_that_moved_over_0.15_angstrom": {"Ge19": [2.46, -0.24, 8.14], "O39": [2.26, 1.58, 8.0], "O71": [6.31, 0.67, 10.09], "O83": [3.66, 1.59, 9.71], "O96": [11.4, 1.48, 8.36]}}, {"charge": "0", "unpaired_electrons": 0, "lowest_of_the_charges_tried_at_fermi_levels": "above 0.85 eV", "unpaired_electrons_tried_in_either_method": [0], "starts": {"HSE06": 2, "r²SCAN": 3}, "largest_force_ev_per_angstrom": 0.009}]}